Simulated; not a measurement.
{"formula": "Hf2NiPdSn2", "space_group": "Pm", "property": "refractive index and optical absorption", "method": {"name": "r²SCAN by independent particles, moved to HSE06's gap, without excitons, local fields, phonons or spin–orbit coupling", "program": "dft", "known_error": "In our tests on 54 crystals with direct gaps over 1.2 eV, it missed the refractive index measured below the gap by 3% on average, while Abbe numbers were about a quarter too high, and absorption near the edge was often only half the measured."}, "notes": ["The onsets share the error of HSE06's gap. In our tests on eight compounds of Cr, Fe, Co or Ni without moments, HSE06's gap was always wider than the measured one, by 0.5 to 2.3 eV, about as much as it lay above plain r²SCAN's.", "The remaining notes are on the crystal's structure and ground state.", "In an intermetallic compound, boride, carbide or silicide of a transition metal, the gap in r²SCAN can be too wide as well as too narrow."], "structure": {"cell": {"a": 7.608, "b": 4.382, "c": 14.546, "beta": 99.85}, "sites": [["Hf", "1a", 0, 0, 0], ["Hf", "1a", 0.2426, 0, 0.7502], ["Hf", "1a", 0.4917, 0, 0.5021], ["Hf", "1a", 0.747, 0, 0.2444], ["Hf", "1b", 0.006, 0.5, 0.5039], ["Hf", "1b", 0.2469, 0.5, 0.2445], ["Hf", "1b", 0.5021, 0.5, 0.0035], ["Hf", "1b", 0.7597, 0.5, 0.7556], ["Ni", "1a", 0.1863, 0, 0.5651], ["Ni", "1a", 0.6878, 0, 0.0623], ["Ni", "1a", 0.9403, 0, 0.8155], ["Ni", "1b", 0.187, 0.5, 0.0616], ["Pd", "1a", 0.4339, 0, 0.31], ["Pd", "1b", 0.4375, 0.5, 0.8146], ["Pd", "1b", 0.6872, 0.5, 0.5658], ["Pd", "1b", 0.9368, 0.5, 0.3106], ["Sn", "1a", 0.1237, 0, 0.3796], ["Sn", "1a", 0.3716, 0, 0.1191], ["Sn", "1a", 0.6328, 0, 0.8787], ["Sn", "1a", 0.8809, 0, 0.6296], ["Sn", "1b", 0.1217, 0.5, 0.8787], ["Sn", "1b", 0.368, 0.5, 0.6256], ["Sn", "1b", 0.6248, 0.5, 0.3759], ["Sn", "1b", 0.8741, 0.5, 0.1196]], "relaxed_in": "r²SCAN", "starting_structure": "a calculated one from the Open Quantum Materials Database"}, "values": {"refractive_index_at_long_wavelengths": 4.29, "electronic_permittivity": 18.4, "refractive_index_at_589_nm": 4.59, "refractive_index_at_589_nm_by_polarisation": {"at 20° from c": 4.58, "at 10° from a": 4.57, "along b": 4.62}, "birefringence_at_long_wavelengths": 0.029, "birefringence_at_589_nm": 0.051, "abbe_number": null, "onset_of_direct_absorption_at_1_per_μm_eV": 1.25, "onset_above_band_gap_eV": 0.95, "onset_of_direct_absorption_at_10_per_μm_eV": 1.57, "direct_absorption_at_589_nm_per_μm": 45, "efficiency_of_an_ideal_solar_cell_0.5_μm_thick_by_direct_absorption_percent": 2.5}, "ground_state": {"method": "r²SCAN", "program": "dft", "energy_above_hull_meV_per_atom": 12, "magnetic_order": "none"}, "notes_on_the_results": {"notes": ["Every transition is moved up by 0.05 eV, which makes the least direct gap 0.41 eV, as in HSE06. The band gap in HSE06 is 0.29 eV, and without phonons nothing is absorbed between the two.", "The transition across r²SCAN's least direct gap, at Γ, is forbidden or nearly so: its Kane energy 2|p|²/m is under 0.01 eV. The first transition at that point whose mean Kane energy is 1 eV or more lies 1.10 eV higher.", "Direct absorption that is under 1 per μm, but can still matter in a thick piece, begins at the least direct gap of 0.41 eV.", "Some polarisation reaches 1 per μm at 1.21 eV, and at 1.37 eV all of them do, a spread of 0.16 eV. The first polarisation lies along b and the last at 22° from c, 90° apart.", "Up to 7 eV, the mean ε₂, smoothed by 0.1 eV, has peaks of 21 at 1.9 eV, 25 at 3.3 eV and 15 at 4.4 eV.", "Light of 589 nm lies above the direct gap, so the index there is the real part of a complex one, which we haven't tested and which can change fast with the wavelength. The mean index doesn't rise from 656 nm to 486, where it is 5.09 and 4.10, so it has no Abbe number.", "Sunlight (AM1.5G) offers 69.0 mA/cm² above the band gap of 0.29 eV, of which a film 500 nm thick on a mirror, with no reflection at its front, absorbs 41.2 by direct transitions. With only the radiative loss of a perfect absorber with that gap, a film's efficiency would be 2.5%."]}, "run_times": {"this_property": ["HSE06 single point with band energies, 2 runs (24 atoms, 36 k-points): 2.2 min (bands at 2 k-points) and 3.9 min (bands at 5 k-points) on 32 vCPUs (Intel Xeon).", "r²SCAN single point with independent-particle optics (24 atoms, 64 k-points, 404 bands, k·p interpolation between the k-points): 6.2 min on 16 vCPUs (Intel Xeon).", "r²SCAN single point with independent-particle optics (24 atoms, 64 k-points, 1 k-point for the optics, 109 empty bands): 2.7 min on 16 vCPUs (Intel Xeon).", "Together these used 5.6 vCPU-hours."]}}